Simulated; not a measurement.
{"formula": "BaLaPd4In2", "space_group": "P-6m2", "property": "relaxed structure and formation energy", "method": {"name": "r²SCAN", "program": "dft", "known_error": "On alloys and other crystals with few anions or none in our tests, it missed measured formation enthalpies by 0.05 eV per atom and volumes by 1.5% on average. Its competing phases and elements may have used any of our builds. Put on one zero, their energies agreed within 0.13 meV per atom in nine of ten, but about one magnetic run in fifty ended in another state."}, "notes": ["A learned potential took the relaxation's first steps, and DFT finished it. No distortion of lower symmetry was looked for, except any that an order of spins or orbitals brings, so the crystal may be unstable against one.", "The hull is built from a list of measured and predicted phases of these elements, in the same method. Most of those were relaxed by a learned potential and then loosely by DFT, which in a few left the potential's cell as it was.", "In our tests the cohesive energies of 22 transition metals missed by 0.4 eV per atom on average, and a compound carries its elements' errors in proportion.", "The states at the Fermi level are averaged over about 0.1 eV.", "A label such as Pd1 counts that element's sites, in the structure's order.", "Our list of phases has no other structure of this formula, so none was compared."], "structure": {"cell": {"a": 4.656, "c": 10.208}, "sites": [["Ba", "1a", 0, 0, 0], ["La", "1d", "1/3", "2/3", 0.5], ["Pd", "2g", 0, 0, 0.3342], ["Pd", "2h", "1/3", "2/3", 0.2136], ["In", "2i", "2/3", "1/3", 0.2653]], "relaxed_in": "r²SCAN", "before_relaxation": {"source": "a calculated one from the Open Quantum Materials Database", "space_group": "P-6m2", "cell": {"a": 4.697, "c": 9.951}, "sites": [["Ba", "1a", 0, 0, 0], ["La", "1d", "1/3", "2/3", 0.5], ["Pd", "2g", 0, 0, 0.3398], ["Pd", "2h", "1/3", "2/3", 0.2074], ["In", "2i", "2/3", "1/3", 0.2651]]}}, "values": {"formation_energy_eV_per_atom": -0.761, "energy_above_hull_meV_per_atom": 14, "cohesive_energy_eV_per_atom": 4.16, "band_gap_eV": 0.0, "states_at_fermi_level_per_eV_per_atom": 0.44, "unenhanced_sommerfeld_coefficient_mJ_per_K2_per_mol_of_atoms": 1.05, "density_g_per_cm3": 8.07, "volume_Å3_per_atom": 23.96, "magnetic_order": "none", "dimensions_of_bonding": 3, "is_polar": false, "nearest_neighbours_Å": {"Pd–In": 2.74, "La–Pd": 2.92, "Ba–Pd": 3.41}, "neighbours": {"Ba": "8 Pd (2 at 3.41 and 6 at 3.46 Å) and 6 In at 3.82 Å", "La": "8 Pd (2 at 2.92 and 6 at 3.18 Å) and 6 In at 3.60 Å", "Pd1": "3 In at 2.78 Å, 4 Pd (3 at 2.96 and 1 at 3.39 Å), 3 La at 3.18 Å and 1 Ba at 3.41 Å", "Pd2": "3 In at 2.74 Å, 1 La at 2.92 Å, 3 Pd at 2.96 Å and 3 Ba at 3.46 Å", "In": "6 Pd (3 at 2.74 and 3 at 2.78 Å), 3 La at 3.60 Å and 3 Ba at 3.82 Å [distorted icosahedron]"}, "lowest_mixture_of_other_formulas": [{"formula": "BaPd2In", "space_group": "Pmmn", "share_of_atoms": 0.5, "formation_energy_eV_per_atom": -0.701, "structure_is_from": "OQMD"}, {"formula": "LaPd2In", "space_group": "P6_3/mmc", "share_of_atoms": 0.5, "formation_energy_eV_per_atom": -0.85, "structure_is_from": "the Materials Project"}], "energy_above_that_mixture_meV_per_atom": 14}, "notes_on_the_results": {"notes": ["The formation energy is relative to bcc Ba, double hcp La, fcc Pd (ferromagnetic in r²SCAN, unlike the real metal; the moments lower that metal by about 10 meV per Pd atom) and tetragonal In.", "No lower state came from starting with parallel spins."]}, "run_times": {"relaxation_and_ground_state": ["The learned potential PET-MAD, first guess at the structure, which DFT may not use (8 atoms): 10 s on 4 vCPUs (AMD EPYC).", "r²SCAN single point, 5 runs (8 atoms): from 8 s (75 k-points, spin-polarised) to 17 s (256 k-points, spin-polarised, light settings) on 4 vCPUs (AMD EPYC), summing to 58 s.", "r²SCAN relaxation (8 atoms, 256 k-points, 6 steps): 30 s on 4 vCPUs (AMD EPYC).", "r²SCAN relaxation (8 atoms, 605 k-points, 4 steps): 10 s on 16 vCPUs (AMD EPYC).", "r²SCAN single point with band energies (8 atoms, 324 k-points, bands at 114 k-points): 42 s on 4 vCPUs (AMD EPYC).", "Together these used 12 vCPU-minutes."]}}